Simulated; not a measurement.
{"formula": "BiMn3O8", "space_group": "P4_332", "property": "band gap", "method": {"name": "HSE06, without phonons or spin–orbit coupling, but for the values that name the coupling", "program": "dft", "known_error": "In our tests on 44 magnetic insulators of 3d metals, HSE06 missed the measured gap, mostly an edge of absorption, by 0.7 eV on average, and was usually too wide."}, "notes": ["The least direct gap is taken within one spin.", "HSE06's band edges were sought on its k-mesh, at points where the ground state's bands lie at or near their edges, and where its own levels pointed to a narrower gap. So a place that symmetry doesn't fix is usually taken from those bands, and is only rough.", "That is with the moments along c, and is only an estimate, since a magnet's band edges may be other states in the two methods.", "Coordinates of k are in the reciprocal axes of the conventional cell.", "The remaining notes are on the crystal's structure and ground state.", "r²SCAN+U can choose the wrong magnetic order, or give one to a crystal that really has none."], "values": {"band_gap_eV": 1.59, "gap_type": "between opposite spins", "valence_top_at": "near k = (0.27, 0.27, 0.23)", "conduction_bottom_at": "Γ", "least_direct_gap_eV": 2.02, "least_direct_gap_at": "Γ", "band_gap_with_spin_orbit_eV": 1.6, "sizes_of_the_largest_moments_within_atomic_spheres_μB": {"Mn": 2.61, "O": 0.13}}, "structure": {"cell": {"a": 8.473}, "sites": [["Bi", "4a", 0.125, 0.125, 0.125], ["Mn", "12d", 0.125, 0.5983, 0.6517], ["O", "8c", 0.3761, 0.3761, 0.3761], ["O", "24e", 0.0707, 0.8617, 0.097]], "relaxed_in": "r²SCAN+U (U = 1.7 eV on Mn)", "starting_structure": "a calculated one from the Alexandria database"}, "ground_state": {"method": "r²SCAN+U", "program": "dft", "energy_above_hull_meV_per_atom": 123, "band_gap_eV": 0.99, "band_gap_with_spin_orbit_eV": 0.99, "magnetic_order": "ferromagnetic"}, "notes_on_the_results": {"notes": ["The valence top is in the minority spin, and the conduction bottom in the other.", "The gap with spin–orbit coupling is HSE06's, plus the 0.01 eV that the coupling adds to the gap in r²SCAN+U on this structure."]}, "run_times": {"this_property": ["HSE06 single point with band energies (48 atoms, 2×2×2 k-mesh, bands at 1 k-point, spin-polarised): 91 s on 32 vCPUs (Intel Xeon)."]}}